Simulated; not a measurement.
{"formula": "Sr2RhPdBi4", "space_group": "Amm2", "property": "orbital make-up of the electronic states", "method": {"name": "r²SCAN+rVV10, with Löwdin's projections of the states", "program": "our DFT code", "known_error": "In our tests on 61 crystals, our DFT code and VASP agreed within 0.05 eV on a centre and 1 point on a share nine times in ten, but another choice of orbitals often changes a share by 10 to 60% of itself, and typically moves a centre by 0.1 eV, or by 0.3 for an early metal's d and 0.7 for a metal's p."}, "notes": ["Our DFT code projects the states on free atoms' orbitals, made orthogonal by Löwdin's method, and our own script averages over energy, so counts and shares are approximate.", "A shell's centre is the mean energy of the middle 80% of its filled states, over all its element's atoms, and its marks are the means around their 10% and 90% points. Its count includes its share of the bonds, so a formally empty shell has one too.", "Energies are from the Fermi level, and states are counted down to −12 eV, or −17 for Bi 6s and Bi 6p. A shell may have gaps between its marks, so its centre is a mean and needn't be a level. Weight in a distant band can pull a mark far out, and the centre too.", "Densities of states are of both spins, and are converged to about 5%, except beside narrow peaks and in dips. Those at the Fermi level are averaged over about 0.1 eV, so beside a steep edge they take in its tail.", "The rest of the states lies in shells that aren't named, such as most elements' outer s, or in no orbital, as between the atoms. Most metals' empty p shells aren't projected on, so their neighbours' counts and shares take in part of that weight.", "The empty d shell of Sr is projected on for the shares, and not for the counts.", "The d shell of Sr is wide enough to take in part of the neighbours' states, so its weight at the Fermi level can be too high.", "These states are calculated without spin–orbit coupling, which would split Bi 6p."], "structure": {"cell": {"a": 5.031, "b": 4.79, "c": 19.13}, "sites": [["Sr", "2a", 0, 0, 0], ["Sr", "2b", 0.5, 0, 0.2172], ["Rh", "2a", 0, 0, 0.7955], ["Pd", "2b", 0.5, 0, 0.4283], ["Bi", "2a", 0, 0, 0.3607], ["Bi", "2a", 0, 0, 0.6585], ["Bi", "2b", 0.5, 0, 0.5674], ["Bi", "2b", 0.5, 0, 0.8555]], "relaxed_in": "r²SCAN+rVV10", "starting_structure": "a calculated one from the Open Quantum Materials Database"}, "values": {"filled_shells": {"Rh 4d": {"electrons_per_atom": 8.6, "centre_eV": -2.34, "lower_mark_eV": -4.0, "upper_mark_eV": -1.0}, "Pd 4d": {"electrons_per_atom": 9.4, "centre_eV": -3.23, "lower_mark_eV": -4.4, "upper_mark_eV": -1.8}, "Bi 6s": {"electrons_per_atom": 1.8, "centre_eV": -11.25, "lower_mark_eV": -12.5, "upper_mark_eV": -6.3}, "Bi 6p": {"electrons_per_atom": 3.6, "centre_eV": -2.96, "lower_mark_eV": -5.3, "upper_mark_eV": -0.7}}, "states_at_the_fermi_level_per_eV_per_atom": 0.38, "mean_states_per_eV_per_atom_in_ranges_from_the_fermi_level": {"−1.5 to 0 eV": 0.6, "−0.3 to 0 eV": 0.35, "0 to 0.3 eV": 0.36, "0 to 1.5 eV": 0.45}, "shares_at_the_fermi_level_percent": {"Bi 6p": 49, "Rh 4d": 18, "Sr 4d": 16, "Pd 4d": 7, "Bi 6s": 5, "the rest": 6}, "states_at_the_fermi_level_per_eV_per_atom_of_its_element": {"Sr 4d": 0.24, "Rh 4d": 0.54, "Pd 4d": 0.21, "Bi 6s": 0.035, "Bi 6p": 0.37}}, "ground_state": {"method": "r²SCAN+rVV10", "program": "our DFT code", "energy_above_hull_meV_per_atom": 51, "magnetic_order": "none"}, "notes_on_the_results": {"notes": ["Within 1.5 eV of the Fermi level the density of states, per eV and atom and averaged over about 0.1 eV, is highest (0.87) at −1.10 eV. Within 1.5 eV of the Fermi level it is lowest (0.31) at −0.25 eV."]}, "run_times": {"this_property": ["Our DFT code, r²SCAN+rVV10 single point with density of states, 2 runs (8 atoms, 448 k-points, 2,548-point k-mesh for the density of states): 67 to 81 s each on 16 vCPUs (AMD EPYC).", "Of these, the runs added for the analysis of the shells (methods run: r²SCAN+rVV10) used 18 vCPU-minutes.", "Of these, the runs added for the analysis of the Fermi level (methods run: r²SCAN+rVV10) used 22 vCPU-minutes.", "A calculation may also rest on runs that weren't added for it."]}}